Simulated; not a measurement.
{"formula": "Au2InGa2", "space_group": "P6_3/mmc", "property": "shifts of the vibrations at Γ with pressure", "method": {"name": "harmonic modes at Γ, from force constants by perturbation theory in r²SCAN, in cells with 2% less and more volume, with the shape and atoms relaxed", "program": "The DFT code, with our own scripts for the modes and their slopes", "known_error": "In our only test on a metal, Sb, the slope was nearly twice the measured one, while in 14 insulators without moments, half of 62 measured slopes, all under 10 cm⁻¹ per GPa, were met within 0.4."}, "notes": ["A Grüneisen parameter is −d ln ν/d ln V, and a slope is that times the frequency over the bulk modulus, both at zero pressure and 0 K.", "Under 50 cm⁻¹ neither a Grüneisen parameter nor a slope counts as a value, since a small error in the forces can change them much.", "In our tests, two codes' Grüneisen parameters differed by up to 0.15 for lines above 170 cm⁻¹, and mostly by up to 0.4 for those from 90 to 150, and none under 90 was compared. For a line near 90 cm⁻¹ that pressure softens fast, they were −5.9 and −4.4.", "In our tests on 20 non-magnetic metals in r²SCAN, 1.5 times the k-points along each axis changed the highest line's Grüneisen parameter by 3% or less in 18, and by 10 and 14% in the other two.", "The k-points can move a metal's low modes far: in our tests a denser mesh raised one by half in one metal, and made a large imaginary one real in another.", "The values leave out spin–orbit coupling."], "caution": "Some of these results are doubtful; see the notes after them.", "values": {"highest_mode_slope_cm-1_per_GPa": 4.1, "highest_mode_gruneisen_parameter": 2.2, "least_gruneisen_parameter_of_modes_from_50_cm-1": 2.2, "modes": [{"frequency_cm-1": 34, "symmetry": "E2g", "allowed_in": "Raman", "gruneisen_parameter": null, "slope_cm-1_per_GPa": null, "kinetic_energy_and_motion": "Au 67%, In 22%"}, {"frequency_cm-1": 50, "symmetry": "E2u", "allowed_in": "neither Raman nor infrared", "gruneisen_parameter": null, "slope_cm-1_per_GPa": null, "kinetic_energy_and_motion": "Au 70%, Ga 30%"}, {"frequency_cm-1": 57, "symmetry": "E1g", "allowed_in": "Raman", "gruneisen_parameter": 2.6, "slope_cm-1_per_GPa": 1.6, "kinetic_energy_and_motion": "Au 82%, Ga 18%"}, {"frequency_cm-1": 75, "symmetry": "B1g", "allowed_in": "neither Raman nor infrared", "gruneisen_parameter": 2.2, "slope_cm-1_per_GPa": 1.9, "kinetic_energy_and_motion": "Au 54%, In 46%"}, {"frequency_cm-1": 85, "symmetry": "B2u", "allowed_in": "neither Raman nor infrared", "gruneisen_parameter": 2.7, "slope_cm-1_per_GPa": 2.5, "kinetic_energy_and_motion": "Au 65%, Ga 35%"}, {"frequency_cm-1": 103, "symmetry": "A2u", "allowed_in": "infrared", "gruneisen_parameter": 2.9, "slope_cm-1_per_GPa": 3.4, "kinetic_energy_and_motion": "In 82%"}, {"frequency_cm-1": 105, "symmetry": "B1g", "allowed_in": "neither Raman nor infrared", "gruneisen_parameter": 2.7, "slope_cm-1_per_GPa": 3.2, "kinetic_energy_and_motion": "In 51%, Au 39%"}, {"frequency_cm-1": 109, "symmetry": "A1g", "allowed_in": "Raman", "gruneisen_parameter": 2.9, "slope_cm-1_per_GPa": 3.6, "kinetic_energy_and_motion": "Au 80%, Ga 20%"}, {"frequency_cm-1": 117, "symmetry": "E1u", "allowed_in": "infrared", "gruneisen_parameter": 2.5, "slope_cm-1_per_GPa": 3.3, "kinetic_energy_and_motion": "In 63%, Ga 36%"}, {"frequency_cm-1": 122, "symmetry": "E2g", "allowed_in": "Raman", "gruneisen_parameter": 2.6, "slope_cm-1_per_GPa": 3.6, "kinetic_energy_and_motion": "In 73%, Ga 16%"}, {"frequency_cm-1": 139, "symmetry": "E2u", "allowed_in": "neither Raman nor infrared", "gruneisen_parameter": 2.3, "slope_cm-1_per_GPa": 3.5, "kinetic_energy_and_motion": "Ga 70%, Au 30%"}, {"frequency_cm-1": 143, "symmetry": "E1u", "allowed_in": "infrared", "gruneisen_parameter": 2.4, "slope_cm-1_per_GPa": 3.9, "kinetic_energy_and_motion": "Ga 42%, Au 39%, In 19%"}, {"frequency_cm-1": 155, "symmetry": "A2u", "allowed_in": "infrared", "gruneisen_parameter": 2.2, "slope_cm-1_per_GPa": 3.9, "kinetic_energy_and_motion": "Ga 74%, Au 26%"}, {"frequency_cm-1": 157, "symmetry": "E1g", "allowed_in": "Raman", "gruneisen_parameter": 2.3, "slope_cm-1_per_GPa": 4.0, "kinetic_energy_and_motion": "Ga 82%, Au 18%"}, {"frequency_cm-1": 160, "symmetry": "B1g", "allowed_in": "neither Raman nor infrared", "gruneisen_parameter": 2.2, "slope_cm-1_per_GPa": 4.0, "kinetic_energy_and_motion": "Ga 90%"}, {"frequency_cm-1": 160, "symmetry": "E2g", "allowed_in": "Raman", "gruneisen_parameter": 2.4, "slope_cm-1_per_GPa": 4.3, "kinetic_energy_and_motion": "Ga 73%, Au 23%"}, {"frequency_cm-1": 160, "symmetry": "A1g", "allowed_in": "Raman", "gruneisen_parameter": 2.5, "slope_cm-1_per_GPa": 4.5, "kinetic_energy_and_motion": "Ga 80%, Au 20%"}, {"frequency_cm-1": 166, "symmetry": "B2u", "allowed_in": "neither Raman nor infrared", "gruneisen_parameter": 2.2, "slope_cm-1_per_GPa": 4.1, "kinetic_energy_and_motion": "Ga 65%, Au 35%"}], "bulk_modulus_GPa": 89, "percent_change_of_axes_for_1_percent_of_volume": {"a": 0.39, "c": 0.22}}, "structure": {"cell": {"a": 4.224, "c": 13.046}, "sites": [["Au", "4f", "1/3", "2/3", 0.138], ["In", "2b", 0, 0, 0.25], ["Ga", "4f", "1/3", "2/3", 0.5626]], "relaxed_in": "r²SCAN", "starting_structure": "a calculated one from the Materials Project"}, "ground_state": {"method": "r²SCAN", "program": "dft", "energy_above_hull_meV_per_atom": 0, "magnetic_order": "none"}, "notes_on_the_results": {"notes": ["If it's really a metal, free electrons largely hide the infrared lines.", "A separate calculation of its harmonic spectrum, by frozen waves, found no imaginary mode at its own wavevectors."]}, "run_times": {"this_property": ["r²SCAN relaxation in a fixed cell, 7 runs (10 atoms, 576 k-points): from 8 s (1 step) to 15 s (4 steps) on 16 vCPUs (AMD EPYC), summing to 71 s.", "r²SCAN DFPT Γ-point phonons with their ground state, 3 runs (10 atoms, 576 k-points): 4.2 to 7.0 min each on 16 vCPUs (AMD EPYC), summing to 17 min.", "Together these used 4.8 vCPU-hours."]}}